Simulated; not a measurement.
{"formula": "C22H32Na2O16", "space_group": "P-1", "property": "relaxed structure and formation energy", "method": {"name": "r²SCAN+rVV10", "program": "dft", "known_error": "On molecular and organic crystals with hydrogen in our tests, none with a Hubbard U, it put 14 formation energies 0.1 eV per atom below their measured enthalpies, and made volumes 5% too small, on average. Its competing phases and elements may have used any of our builds. Put on one zero, their energies agreed within 0.13 meV per atom in nine of ten, but about one magnetic run in fifty ended in another state."}, "notes": ["The hull is built from a list of measured and predicted phases of these elements, in the same method. Most of those were relaxed by a learned potential and then loosely by DFT, which in a few left the potential's cell as it was.", "The formation energy leaves out zero-point energy, which matters with so much hydrogen.", "An organic compound can lie far above the hull and still keep, since its bonds change only over high barriers.", "The groups are judged by their atoms' distances, and leave out bonds to metals.", "A label such as Na1 counts that element's sites, in the structure's order.", "The formation energy is relative to bcc Na, H₂ molecules, graphite and O₂ molecules.", "Our list of phases has no other structure of this formula, so none was compared.", "The gap in r²SCAN+rVV10 is typically 20 to 30% too narrow, by our tests."], "values": {"formation_energy_eV_per_atom": -0.649, "energy_above_hull_meV_per_atom": 117, "cohesive_energy_eV_per_atom": 4.71, "band_gap_eV": 3.17, "gap_is_direct": false, "least_direct_gap_eV": 3.19, "density_g_per_cm3": 1.52, "volume_Å3_per_atom": 9.1, "magnetic_order": "none", "covalent_groups_of_non_metals_per_formula_unit": {"C22H12O6": 1, "H2O": 10}, "dimensions_of_bonding": 1, "is_polar": false, "nearest_neighbours_Å": {"H–O": 0.97, "H–C": 1.08, "C–O": 1.23, "C–C": 1.38, "Na–O": 2.34}, "neighbours": {"Na1 and Na2": "6 O at 2.34 to 2.39 Å [NaO₆ octahedron, angles 79 to 101°]", "H1, H6, H7, H8, H15 and H16": "1 C at 1.08 to 1.09 Å", "H2, H3, H4, H5, H9, H10, H11 and H13": "1 O at 0.97 to 0.99 Å, facing 1 O at 1.76 to 1.98 Å (O–H···O 136 to 170°)", "H12 and H14": "1 O at 0.99 Å, facing 1 O at 1.68 to 1.71 Å (O–H···O 177 to 178°)", "C1, C3, C5, C6, C7 and C9": "1 H at 1.08 to 1.09 Å and 2 C at 1.38 to 1.40 Å (C–C–C 120 to 121°)", "C2, C8 and C11": "3 C at 1.39 to 1.50 Å", "C4": "1 O at 1.23 Å and 2 C at 1.47 and 1.50 Å", "C10": "2 O at 1.25 and 1.27 Å (126° apart) and 1 C at 1.50 Å", "O1, O7 and O8": "1 C at 1.23 to 1.27 Å", "O2, O5 and O6": "2 H at 0.97 to 0.99 Å (102 to 110° apart) and 2 Na at 2.34 to 2.39 Å (Na–O–Na 79 to 80°)", "O3 and O4": "2 H at 0.98 to 0.99 Å (105 to 109° apart)"}, "shortest_distances_of_other_pairs_Å": {"Na–Na": 3.0}, "lowest_mixture_of_other_formulas": [{"formula": "Na2CO3·10H2O", "space_group": "Cc", "share_of_atoms": 0.5, "formation_energy_eV_per_atom": -1.212, "structure_is_from": "the Materials Project"}, {"formula": "C", "share_of_atoms": 0.271}, {"formula": "H2O", "space_group": "R-3", "share_of_atoms": 0.125, "formation_energy_eV_per_atom": -1.067, "structure_is_from": "the Materials Project"}, {"formula": "CH4", "space_group": "I-43m", "share_of_atoms": 0.104, "formation_energy_eV_per_atom": -0.258, "structure_is_from": "the Materials Project"}], "energy_above_that_mixture_meV_per_atom": 117}, "structure": {"cell": {"a": 5.999, "b": 8.527, "c": 13.555, "alpha": 105.92, "beta": 100.03, "gamma": 91.2}, "sites": [["Na", "1a", 0, 0, 0], ["Na", "1d", 0.5, 0, 0], ["H", "2i", 0.0122, 0.6561, 0.3223], ["H", "2i", 0.0632, 0.437, 0.885], ["H", "2i", 0.1565, 0.7703, 0.8169], ["H", "2i", 0.1988, 0.7099, 0.9131], ["H", "2i", 0.2382, 0.5922, 0.0486], ["H", "2i", 0.2676, 0.8955, 0.7061], ["H", "2i", 0.2201, 0.3704, 0.5725], ["H", "2i", 0.3179, 0.1937, 0.7256], ["H", "2i", 0.2685, 0.305, 0.9767], ["H", "2i", 0.2709, 0.8608, 0.1429], ["H", "2i", 0.3172, 0.0543, 0.1883], ["H", "2i", 0.3023, 0.475, 0.8551], ["H", "2i", 0.3102, 0.2673, 0.0857], ["H", "2i", 0.3344, 0.6033, 0.1651], ["H", "2i", 0.3912, 0.8025, 0.3942], ["H", "2i", 0.4406, 0.1006, 0.4181], ["C", "2i", 0.0334, 0.787, 0.3332], ["C", "2i", 0.0891, 0.121, 0.3573], ["C", "2i", 0.1248, 0.9625, 0.6836], ["C", "2i", 0.1165, 0.2957, 0.3633], ["C", "2i", 0.1527, 0.1285, 0.6948], ["C", "2i", 0.2466, 0.8694, 0.3741], ["C", "2i", 0.2744, 0.0363, 0.3873], ["C", "2i", 0.322, 0.3955, 0.4326], ["C", "2i", 0.3433, 0.4256, 0.5401], ["C", "2i", 0.4664, 0.4306, 0.276], ["C", "2i", 0.481, 0.469, 0.3919], ["O", "2i", 0.0294, 0.6375, 0.6827], ["O", "2i", 0.1957, 0.8108, 0.8927], ["O", "2i", 0.2204, 0.4839, 0.9134], ["O", "2i", 0.2146, 0.6423, 0.1197], ["O", "2i", 0.2661, 0.2176, 0.0097], ["O", "2i", 0.2989, 0.9629, 0.126], ["O", "2i", 0.3759, 0.2939, 0.2209], ["O", "2i", 0.4556, 0.4588, 0.7576]], "relaxed_in": "r²SCAN+rVV10", "before_relaxation": {"source": "a measured one from the Crystallography Open Database", "space_group": "P-1", "cell": {"a": 6.28, "b": 8.665, "c": 13.709, "alpha": 105.41, "beta": 99.37, "gamma": 92.7}, "sites": [["Na", "1a", 0, 0, 0], ["Na", "1d", 0.5, 0, 0], ["H", "2i", 0.0363, 0.6849, 0.3366], ["H", "2i", 0.079, 0.446, 0.884], ["H", "2i", 0.159, 0.776, 0.827], ["H", "2i", 0.178, 0.736, 0.893], ["H", "2i", 0.223, 0.589, 0.059], ["H", "2i", 0.2242, 0.9113, 0.6854], ["H", "2i", 0.2461, 0.3804, 0.5691], ["H", "2i", 0.2625, 0.1826, 0.7018], ["H", "2i", 0.27, 0.287, 0.979], ["H", "2i", 0.272, 0.875, 0.141], ["H", "2i", 0.273, 0.042, 0.188], ["H", "2i", 0.28, 0.481, 0.857], ["H", "2i", 0.289, 0.272, 0.066], ["H", "2i", 0.324, 0.601, 0.158], ["H", "2i", 0.3776, 0.826, 0.3938], ["H", "2i", 0.4179, 0.099, 0.4124], ["C", "2i", 0.0526, 0.7948, 0.3438], ["C", "2i", 0.1023, 0.1229, 0.3637], ["C", "2i", 0.103, 0.9639, 0.6697], ["C", "2i", 0.1252, 0.2952, 0.3689], ["C", "2i", 0.1259, 0.126, 0.6795], ["C", "2i", 0.2573, 0.8794, 0.378], ["C", "2i", 0.2815, 0.0425, 0.3886], ["C", "2i", 0.3258, 0.3972, 0.4348], ["C", "2i", 0.3479, 0.4288, 0.5415], ["C", "2i", 0.4651, 0.4313, 0.277], ["C", "2i", 0.4798, 0.4682, 0.3927], ["O", "2i", 0.0171, 0.6418, 0.6751], ["O", "2i", 0.1928, 0.8171, 0.8917], ["O", "2i", 0.2163, 0.48, 0.9082], ["O", "2i", 0.2217, 0.6412, 0.1181], ["O", "2i", 0.2765, 0.2151, 0.0122], ["O", "2i", 0.292, 0.9657, 0.1253], ["O", "2i", 0.379, 0.2968, 0.2238], ["O", "2i", 0.4616, 0.4598, 0.7561]]}}, "measured": ["The calculation began from the structure of COD 2207550 (Wang et al., Acta Crystallographica E, 2005, doi:10.1107/S1600536805036597)."], "notes_on_the_results": {"notes": ["DFT reaches this structure both by itself and after a learned potential has taken the relaxation's first steps. No distortion of lower symmetry was looked for, except any that an order of spins or orbitals brings, so the crystal may be unstable against one.", "Its volume ends 7% smaller than in the measured structure from which it began. The calculation leaves out thermal and zero-point expansion.", "Through its 6 O, each Na shares faces with 2 Na. That count leaves out C.", "The strongest bonds, judged by their lengths, form chains and separate C₂₂H₁₂O₆ and H₂O groups, and the shortest contact between those is H–O at 1.68 Å. Between atoms other than H it is O–O at 2.67 Å.", "No moments survive from a start with parallel spins.", "The band gap is indirect, from the zone-boundary point k = (0, 0, 0.5) to a point near k = (−0.5, 0.25, 0.22). The least direct gap lies at the zone-boundary point k = (0.5, −0.5, 0). Here k is in the reciprocal axes of the conventional cell."]}, "run_times": {"relaxation_and_ground_state": ["The learned potential PET-MAD, first guess at the structure, which DFT may not use (72 atoms): 58 s on 4 vCPUs (AMD EPYC).", "r²SCAN+rVV10 single point, 2 runs (72 atoms, 20 k-points, spin-polarised): 21 to 22 s each on 16 vCPUs (AMD EPYC).", "r²SCAN+rVV10 relaxation, 4 runs (72 atoms): from 23 s (12 k-points, 7 steps) to 49 s (20 k-points, 12 steps) on 16 vCPUs (AMD EPYC), summing to 2.4 min.", "r²SCAN+rVV10 single point with band energies, 2 runs (72 atoms, 20 k-points): 22 s (bands at 44 k-points) and 32 s (bands at 81 k-points) on 16 vCPUs (AMD EPYC).", "Together these used 68 vCPU-minutes."]}}